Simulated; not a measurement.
{"formula": "Bi3InS6", "space_group": "R3m", "property": "lattice thermal conductivity", "of": {"temperature_K": 600}, "method": {"name": "the phonons' Boltzmann equation with three-phonon, four-phonon and isotope scattering, and wave-like tunnelling between branches, on forces from r²SCAN+rVV10", "program": "The DFT code, phono3py 4.13 and FourPhonon 1.3, with our own scripts for the force constants", "known_error": "In our tests near 300 K, some in PBEsol, crystals that were too anharmonic for this method or had imaginary modes came out at 0.3 to 4 times the measured value."}, "notes": ["The crystal is taken as perfectly ordered, and any mixing of its elements on one kind of site, as in a solid solution, would usually lower the conductivity, and greatly if their masses differ widely.", "An element's sites are numbered in the order in which the structure lists them.", "Wavevectors q are in the reciprocal axes of the conventional cell.", "The vibrations are calculated without spin–orbit coupling, which can shift them with such heavy atoms.", "The remaining notes are on the crystal's structure and ground state.", "The ground state's two gaps alone don't show whether spin–orbit coupling has inverted the bands.", "Without spin–orbit coupling, the gap in r²SCAN+rVV10 of a compound of Pb, Bi or Po can be far wider than the real one, as it is in PbTe and Bi₂Te₃.", "With spin–orbit coupling a gap in r²SCAN+rVV10 is usually too narrow, unless the bands are inverted, so it needn't be nearer the real one than the gap without."], "caution": "Some of these results are doubtful; see the notes after them.", "structure": {"cell": {"a": 3.96, "c": 55.661}, "sites": [["Bi", "3a", 0, 0, 0], ["Bi", "3a", 0, 0, 0.1031], ["Bi", "3a", 0, 0, 0.5041], ["In", "3a", 0, 0, 0.6022], ["S", "3a", 0, 0, 0.197], ["S", "3a", 0, 0, 0.2993], ["S", "3a", 0, 0, 0.41], ["S", "3a", 0, 0, 0.6927], ["S", "3a", 0, 0, 0.8034], ["S", "3a", 0, 0, 0.915]], "relaxed_in": "r²SCAN+rVV10", "starting_structure": "a calculated one, made by putting other elements into a structure from the Materials Project or the Crystallography Open Database and relaxing it with the learned potential PET-OMat"}, "values": {"conductivity_W_per_m_K": null}, "ground_state": {"method": "r²SCAN+rVV10", "program": "dft", "energy_above_hull_meV_per_atom": 42, "magnetic_order": "none"}, "notes_on_the_results": {"notes": ["The conductivity isn't settled, since at 600 K the calculated widths of its phonons are on average 13.8% of their frequencies, and we trust this perturbation theory only up to 8%. The fitted force constants give no imaginary phonon.", "Much of the heat would pass by tunnelling between modes, which this method overestimates in a crystal of weakly bound layers, chains or molecules. The solution itself came to 0.84 W/(m K), as a mean over directions. That and the figures below may be far off, and count as no values. In our tests, crystals that were too anharmonic mostly came out at 0.4 to 0.9 times their measured conductivities, but CuI at 4 times. The force constants were fitted to the forces in 142 randomly displaced supercells, with Born charges found by perturbation theory with r²SCAN.", "By direction, the solution came to 1.07 W/(m K) in the plane of a and b, and 0.39 along c. The lowest isn't settled, since much of it is tunnelling between modes, which this method overestimates across weakly bound layers or chains.", "The heat capacity is 1.62 MJ/(m³ K). In displacements as large as classical thermal motion's, the cubic forces are 27% of the harmonic ones. The strongest bonds set that figure, which says little of a loosely held atom. Over all the modes, most of which carry little heat, the phonons' widths are on average 13.8% of their frequencies. Four-phonon collisions make 22% of the scattering of those that carry the heat.", "Half of the heat is carried by phonons below 33 cm⁻¹, and nine tenths below 146, in a spectrum that reaches 298. Half is carried by free paths of over 8.0 nm, in modes that hold 0.82% of the heat capacity. Half is carried by phonons that are faster than 1.7 km/s, and half by those that live longer than 4.4 ps. These medians follow whichever modes still carry the heat, so more scattering can raise them.", "By frequency, in steps of 20 cm⁻¹ from zero, the shares of the heat are 21, 44, 13, 5, 4, 1, 2, 2, 4 and 1%, with 5% above 200. By branch, counted from the lowest at each wavevector, the first 6 carry 17, 6, 12, 7, 27 and 6%, and the other 24 together 26%.", "These are the 8 modes with the largest shares of the heat on this mesh of 1,089 wavevectors, each with its number of equivalent wavevectors, its frequency, speed and lifetime, and their joint share: branch 5 at q = (0, 1/11, 1/3), ×6, 32 cm⁻¹, 3.1 km/s, 11 ps, 3.9%; branch 3 at q = (0, 0, 1/3), ×2, 5 cm⁻¹, 2.4 km/s, 360 ps, 3.8%; branch 5 at q = (1/11, 0, 0), ×6, 32 cm⁻¹, 3.1 km/s, 9.7 ps, 3.7%; branch 5 at q = (0, 1/11, 2/3), ×6, 32 cm⁻¹, 3.1 km/s, 12 ps, 3.5%; branch 5 at q = (1/11, 0, 1/3), ×6, 33 cm⁻¹, 3.0 km/s, 8.9 ps, 2.9%; branch 5 at q = (0, 1/11, 1), ×6, 32 cm⁻¹, 2.9 km/s, 12 ps, 2.8%; branch 5 at q = (1/11, 0, 2/3), ×6, 33 cm⁻¹, 2.8 km/s, 9.4 ps, 2.3%; branch 5 at q = (0, 1/11, 4/3), ×6, 33 cm⁻¹, 2.8 km/s, 13 ps, 2.3%. The modes nearest Γ also stand for the longer waves that the mesh misses, so their shares, and those of the lowest frequencies, depend on the mesh. The four-phonon rates are sampled at random, so the lifetime and share of a mode that is scattered mostly that way can be far off.", "It would be 22% higher without four-phonon scattering, the same with one isotope of each element, and 1% lower by relaxation times, which treat every collision as resisting the flow. Tunnelling between modes gives 38% of it, or 0.32 W/(m K), which is left out of the shares of the heat above. In grains of 100 nm, whose walls scatter every phonon, it is 0.76 W/(m K), or 90% as much. Of the heat in those grains, tunnelling aside, half is carried below 35 cm⁻¹ and nine tenths below 162, and the lowest three branches carry 33%. Tunnelling isn't calculated again for the mean values without four-phonon scattering, with one isotope of each element and in grains, but is held at 0.32 W/(m K).", "By the fitted force constants, the lowest optical mode at Γ is 17 cm⁻¹, moving the atoms mostly perpendicular to c, with 70% of its kinetic energy on Bi (31% on Bi1 and 20% on Bi3), 17% on S and 13% on In; and the lowest mode of the waves that double the cell, at q = (0, 0, 3/2), is 11 cm⁻¹, moving the atoms mostly perpendicular to c, with 83% of its kinetic energy on Bi (40% on Bi2 and 39% on Bi3) and 17% on S. Under 40 cm⁻¹ the fit can be off by tens of cm⁻¹, and can hide a weak instability.", "At 600 K its phonons are strongly damped. Heat then also shifts their frequencies, which is left out, and can change the value by a third or more.", "A separate calculation of its harmonic spectrum, by frozen waves, found no imaginary mode at its own wavevectors.", "The remaining notes are on the crystal's structure and ground state.", "The crystal's relaxation moved far from the starting structure."]}, "run_times": {"this_property": ["Drawing of randomly displaced supercells: 1 s on 4 vCPUs (AMD EPYC).", "r²SCAN+rVV10 single point, 142 runs: from 6 s (40 atoms, 6 k-points) to 35 s (50 atoms, 24 k-points) on 16 vCPUs, summing to 27 min.", "r²SCAN+rVV10 single point, 4 runs (40 atoms, 4 k-points): 17 to 20 s each on 4 vCPUs (AMD EPYC), summing to 72 s.", "r²SCAN DFPT permittivity and Born charges with their ground state (10 atoms, 121 k-points, further k-points of its own for the field's response): 49 s on 16 vCPUs (AMD EPYC).", "phono3py and FourPhonon, phonon Boltzmann transport with three-phonon scattering and randomly sampled four-phonon processes, after a fit of force constants to given forces (10 atoms, 1,089 three-phonon q-points): 6.9 min on 16 vCPUs (Intel Xeon).", "Together these used 9.3 vCPU-hours."]}}